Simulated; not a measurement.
{"formula": "HfV5Mo6", "space_group": "Immm", "property": "optical response and colour of a metal", "method": {"name": "r²SCAN", "program": "dft", "known_error": "In our tests on 21 metals, its reflectance near 633 nm missed the measured one by 4 percentage points in the median, but by 19 to 28 in copper, TiN and AuAl₂, and in an earlier test by 38 in VN."}, "notes": ["The spectrum is that of independent particles, without local fields or spin–orbit coupling. The free electrons' damping isn't calculated, but taken as 0.1 eV. The transitions between bands are smeared by 0.1 eV, and their lifetimes, which would smooth peaks and dips, are left out.", "A reflectance is a flat surface's at normal incidence, and the colour is that of its mirror reflection in daylight. They and ε are means over polarisations. The film is free-standing and has that mean ε, and the sunlight is AM1.5G. The sphere is far smaller than the wavelength, and a value for a range is a mean over photon energy. The dip is the lowest clear local minimum from 390 to 750 nm, and its place is only rough.", "The lowest plasmon is taken as the first energy at which ε₁ rises through zero with an ε₂ under 2, or under 5 if that zero is sharp. The strongest peak of energy loss can lie far higher. Over 8 eV ε₁ often grazes zero, so the plasmon can be many eV wide, and another zero could have counted. Its energy hasn't been tested against measurement."], "structure": {"cell": {"a": 4.398, "b": 6.212, "c": 13.086}, "sites": [["Hf", "2a", 0, 0, 0], ["V", "2d", 0.5, 0, 0.5], ["V", "4i", 0, 0, 0.3328], ["V", "4j", 0.5, 0, 0.1687], ["Mo", "4h", 0, 0.2386, 0.5], ["Mo", "8l", 0, 0.2557, 0.1714]], "relaxed_in": "r²SCAN", "starting_structure": "a calculated one from the Alexandria database"}, "values": {"unscreened_plasma_energy_of_free_electrons_eV": 6.53, "least_unscreened_plasma_energy_over_polarisations_eV": 5.62, "polarisation_of_plasmon_and_onset": "along b", "lowest_plasmon_eV": 11.25, "interband_onset_eV": null, "reflectance_percent": {"450 nm": 55, "550 nm": 61, "633 nm": 60, "650 nm": 60}, "permittivity_at_633_nm": {"ε1": -1.2, "ε2": 28}, "dip_in_reflectance": {"wavelength_nm": 440, "reflectance_percent": 55}, "interband_ε2": {"0.5 eV": 93, "0.75 eV": 50, "1 eV": 31, "1.25 eV": 26, "1.5 eV": 27, "2 eV": 27, "3 eV": 24, "5 eV": 14}, "plasmonic_quality_−ε1/ε2_at_633_nm": 0.04, "colour_CIELAB": {"L*": 82, "a*": -2, "b*": 4, "C*": 4}, "sunlight_absorbed_by_an_opaque_piece_percent": 32, "daylight_through_a_10_nm_film_percent": 15, "width_of_hyperbolic_range_eV": 0.0, "absorption_of_a_small_sphere_in_water_um2_per_um3": {"400 to 700 nm": 10, "700 to 1350 nm": 4.1}, "mean_interband_ε2_from_800_to_2500_nm": 40}, "ground_state": {"method": "r²SCAN", "program": "dft", "energy_above_hull_meV_per_atom": 86, "magnetic_order": "none"}, "notes_on_the_results": {"notes": ["The free electrons' plasma energy is 6.53 eV (5.6 along a, 7.4 along b and 6.4 along c). The plasmon is given for light polarised along b, where the crystal conducts best. That polarisation's ε₁ first rises through zero at 2.76 eV, but with an ε₂ of 21 that is too damped to count as a plasmon. The lowest zero that is sharp, or has little loss, is the plasmon at 11.25 eV.", "For light polarised along b, the ε₂ of the transitions between bands is already over 1 at 0.3 eV, the lowest energy that is looked at, so no onset is given. A clear window, in which it stays under 1 just above the plasmon, is looked for only where the plasmon lies under 5 eV.", "The absorption of a small sphere of it in water has no strong, clear peak between 0.5 and 5 eV, but rises to 30 μm² per μm³ by 5 eV. The sphere's plasmon needs ε₁ near −3.5 and a small ε₂.", "From 2.89 eV to 3.08 eV, ε₁ is negative for one polarisation and positive for another, and that is the widest of several such stretches. But to count as hyperbolic it has to be larger in size than ε₂ in both, and no such range is 0.05 eV wide. Within that stretch it comes nearest at 3.02 eV, where ε is −0.80 + 23i along a, 0.78 + 24i along b and 0.01 + 24i along c."]}, "run_times": {"this_property": ["r²SCAN single point with independent-particle optics (12 atoms, 320 k-points, 160-point k-mesh for the optics, 206 bands, k·p interpolation between the k-points): 5.0 min on 4 vCPUs (Intel Xeon)."]}}